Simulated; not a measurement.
{"film": "amorphous In–Ga–Zn oxide (In:Ga:Zn = 3:1:1)", "defect": "two H in an oxygen vacancy", "method": "Plane-wave PAW DFT in VASP 6.6.1, with the potentials In_d, Ga_d_GW, Zn, O and H, at 450 eV, in a periodic amorphous cell of about 72 metal atoms, made self-consistent at the one k-point (¼, ¼, ¼). Each run begins with a rough one in PBEsol, which in a charged cell gives a BRMIX warning, as it starts from neutral atoms. Every run is a single point at a structure that r²SCAN relaxed in our DFT code, in a cell that a learned potential had quenched. A defect's structure is a minimum from a search about one site. It needn't be the lowest there, nor its charge the stable one. The cell has one defect for about 100 O, and a uniform background cancels any charge. Its O are matched to the perfect film's by the least movement, which also names any vacant site, and a distance from the defect is from the nearest of that site and its H. r²SCAN and LAK are meta-GGAs, and HSE06 is a screened hybrid. A quadrupole coupling, as NMR sees it, is C_Q = eQV_zz/h, where V_zz is the largest principal value in size of the electric field gradient at the nucleus, with the atoms at rest and no spin. η is that tensor's asymmetry, from 0 to 1, and near 1 the sign of C_Q means little. Q is 2.85783 for ²H, −25.58 for ¹⁷O, 772 for ¹¹⁵In, 107 for ⁷¹Ga and 122 for ⁶⁷Zn, in mb (Pyykkö, Mol. Phys. 116, 1328, 2018), the last good to 8%. The cores are frozen, so their polarisation is left out. The atoms described are any H, any hydroxyl's O, the nearest metal to any H on metal and, where electrons are trapped, the nearby metal or pair of metals whose spheres gain most s electrons in r²SCAN. Beside an H, those must also match the metals that hold the electrons in our DFT code. If that leaves no O or no metal, the most changed one is added, which is that within 4 Å whose 1s level the defect moves most, up or down. In, Ga and Zn count as bonded to O within 2.65, 2.35 and 2.5 Å, and to H within 2.45, 2.2 and 2.25, and H to O within 1.3.", "film's_making": "The film is modelled by 8 cubic, periodic and stoichiometric cells of 168 atoms, with no surface and no hydrogen of their own. A learned potential cooled each from a melt, at 10 K/ps from 1,900 to 700 K, at no pressure. r²SCAN relaxed the cells to zero pressure, though a cube keeps a shear stress of about 1 GPa, and aged them: it put a vacancy (neutral, and +2) or a proton at each O, or a hydride beside each metal atom, relaxed, undid that and relaxed again, and kept any form that was over 0.04 eV lower with no O–O or metal–metal bond. A wider search can still find lower ones. A sputtered or ALD film isn't made so, and its structure may differ.", "known_errors": "Against PySCF's r²SCAN with all electrons in 11 small molecules, the gradients at In, Ga and Zn were on average 10 to 12% too small with the usual potentials, and 2 to 4% with semicore ones, which free the next s and p shells. With either they were about 4% too small at O, and 3% too large at H. In four cells of amorphous InGaZnO₄, semicore potentials raised In's by 10%, Ga's by 9% and Zn's by 4%. No value here is corrected for that. In five defects' cells with the usual potentials, a cutoff of 600 eV or four k-points moved an element's in r²SCAN by under 1% on average. No larger cell was tried, and no second code has repeated a film.", "lab_check": "Against seven measured couplings of Zn, Ga and O in crystalline oxides and hydroxides, r²SCAN's median miss was 20%, which misses our bar of 15%, LAK's 20% and HSE06's 18%. r²SCAN's were 20 to 26% too small at three Ga, 43% at the one Zn, and up to 17% too large at three O. With semicore potentials, which we tried afterwards, its median miss was 18%. We found none at In or H, or in a film.", "series": "Quadrupole couplings: pairs of H in oxygen vacancies in amorphous In–Ga–Zn oxide (In:Ga:Zn = 3:1:1)", "cell": {"name": "cell 2, site 159", "atoms_with_no_defect": "In42 Ga14 Zn14 O98", "side_Å": 12.91, "film's_density_g/cm³": 6.27}, "charge": "0", "hydrogen_is": "two H on metals", "metals_about_the_vacant_site_in_the_perfect_film": "In2Zn2", "atoms_within_4_Å_of_the_defect_or_described_below,_by_their_numbers_in_this_cell,_xyz_in_Å": "the vacant site: -0.15 -0.52 0.26; H 167: 0.00 0.00 0.00; H 168: -1.46 -1.68 0.95; Zn 65: 1.66 0.17 0.28; Zn 60: -3.09 -1.31 0.35; In 30: -0.86 -1.19 2.57; In 21: -1.35 0.72 -1.17; Zn 62: -0.55 -2.62 -1.02; O 96: -1.98 -1.33 -1.40; O 162: -1.04 -4.08 0.07; O 166: -2.70 -2.06 3.28; O 141: 2.30 -1.65 0.66; O 148: -2.70 0.77 0.57; O 98: -3.76 -3.25 0.86; O 131: 1.65 2.17 0.68; Ga 53: -2.92 -3.68 2.48; O 153: 1.03 -0.33 2.92; O 81: -0.39 2.60 -1.39; O 118: -0.09 0.32 -2.96; O 90: 0.42 -3.08 2.82; O 87: 2.57 0.60 -1.45; O 79: -1.65 0.58 3.41; O 85: 0.93 -2.67 -2.17; In 5: -2.04 2.10 2.02; In 0: 1.97 -0.86 -2.85; In 11: 0.09 -4.93 1.74; O 117: -4.79 -0.65 -0.29; In 33: -3.24 -4.43 -0.85; In 38: 2.31 -2.05 2.69; O 125: -0.15 2.86 2.57; O 111: -1.95 -5.20 2.53; In 8: 0.23 3.91 0.54; In 15: 2.69 2.73 -1.13", "nuclei": [{"nucleus": "²H of atom 167", "is": "an H on metal", "neighbours_(and_how_many_O_each_metal_has)": "Zn at 1.69 Å (3 O), In at 1.93 Å (5 O); nearest O at 2.77 and 2.81 Å", "C_Q_MHz": {"r²SCAN": 0.062, "LAK": 0.064, "HSE06": 0.064}, "η": {"r²SCAN": 0.22, "LAK": 0.23, "HSE06": 0.22}}, {"nucleus": "²H of atom 168", "is": "an H on metal", "neighbours_(and_how_many_O_each_metal_has)": "Zn at 1.78 Å (4 O), In at 1.79 Å (4 O); nearest O at 2.44 and 2.59 Å", "C_Q_MHz": {"r²SCAN": 0.058, "LAK": 0.06, "HSE06": 0.06}, "η": {"r²SCAN": 0.42, "LAK": 0.41, "HSE06": 0.45}}, {"nucleus": "¹⁷O of atom 96", "is": "the most changed O within 4 Å", "neighbours_(and_how_many_O_each_metal_has)": "Ga at 1.86 Å (4 O), Zn at 1.96 Å (3 O), Zn at 2.08 Å (4 O), In at 2.16 Å (5 O)", "from_the_defect_Å": 2.44, "in_the_perfect_film": "Ga at 1.84 Å (4 O), Zn at 2.04 Å (4 O), Zn at 2.07 Å (5 O), In at 2.15 Å (6 O)", "moved_from_there_Å": 0.17, "in_the_perfect_film_in_r²SCAN": {"C_Q_MHz": -2.55, "η": 0.93}, "C_Q_MHz": {"r²SCAN": 2.74, "LAK": 2.62, "HSE06": 2.82}, "η": {"r²SCAN": 0.2, "LAK": 0.18, "HSE06": 0.24}}, {"nucleus": "⁶⁷Zn of atom 65", "is": "the nearest metal to an H on metal", "neighbours": "O at 1.96, 2.01 and 2.04 Å; H at 1.69 Å; nearest metal In at 3.10 Å", "from_the_defect_Å": 1.69, "in_the_perfect_film": "O at 1.99, 2.00, 2.00 and 2.06 Å; nearest metal In at 3.12 Å", "moved_from_there_Å": 0.1, "in_the_perfect_film_in_r²SCAN": {"C_Q_MHz": 21.3, "η": 0.48}, "C_Q_MHz": {"r²SCAN": 19.0, "LAK": 19.3, "HSE06": 19.3}, "η": {"r²SCAN": 0.83, "LAK": 0.81, "HSE06": 0.88}}, {"nucleus": "⁶⁷Zn of atom 60", "is": "the nearest metal to an H on metal", "neighbours": "O at 1.93, 2.08, 2.12 and 2.12 Å; H at 1.78 Å; nearest metal In at 3.08 Å", "from_the_defect_Å": 1.78, "in_the_perfect_film": "O at 1.92, 1.96, 2.07, 2.13 and 2.35 Å; nearest metal Ga at 2.97 Å", "moved_from_there_Å": 0.13, "in_the_perfect_film_in_r²SCAN": {"C_Q_MHz": -24.8, "η": 0.26}, "C_Q_MHz": {"r²SCAN": 21.0, "LAK": 21.6, "HSE06": -21.6}, "η": {"r²SCAN": 1.0, "LAK": 1.0, "HSE06": 0.99}}], "other_atoms_within_4_Å": {"columns": "the atom (and its neighbours), its distance from the defect in Å, C_Q in MHz in the perfect film in r²SCAN, the same here in r²SCAN, LAK and HSE06, and η here in r²SCAN", "rows": ["In 30 (4 O and 1 H, was 5 O) 1.79 -254 297 292 310 0.70", "In 21 (5 O and 1 H, was 6 O) 1.93 -199 -136 -135 -145 0.69", "Zn 62 (3 O, was 4 O) 2.37 21.9 51.1 52.1 51.5 0.28", "O 162 (In3Zn) 2.59 1.69 -2.28 -2.13 -2.35 0.63", "O 166 (InGa2, was InGaZn) 2.66 4.04 5.59 5.24 5.80 0.38", "O 141 (In2Zn) 2.73 2.60 3.03 -2.77 3.26 0.93", "O 148 (In3Zn) 2.77 2.45 2.20 2.02 2.33 0.60", "O 98 (In2GaZn) 2.79 2.74 1.66 1.61 1.71 0.82", "O 131 (In3Zn) 2.81 3.09 3.11 2.92 3.28 0.46", "Ga 53 (4 O) 2.91 -20.5 -20.6 -20.7 -21.5 0.44", "O 153 (In2Ga) 2.91 2.08 2.55 2.43 2.61 0.43", "O 81 (In3Ga) 2.97 -1.43 -1.28 -1.22 -1.36 0.57", "O 118 (In3Ga) 2.98 1.10 -1.52 -1.46 -1.60 0.64", "O 90 (In4) 3.00 1.65 1.54 1.47 1.64 0.39", "O 87 (In3Zn) 3.02 -2.09 -2.26 -2.10 -2.42 0.77", "O 79 (In3) 3.34 6.09 6.13 5.70 6.39 0.23", "O 85 (In3Zn) 3.42 1.80 1.69 1.52 1.75 0.46", "In 5 (5 O) 3.55 157 144 142 152 0.15", "In 0 (6 O) 3.57 -265 -251 -250 -265 0.33", "In 11 (6 O) 3.69 -128 -131 -129 -139 0.32", "O 117 (InZn3) 3.70 1.40 1.15 1.14 1.17 0.86", "In 33 (6 O) 3.74 269 181 181 188 0.44", "In 38 (5 O) 3.78 265 293 288 310 0.46", "O 125 (In3Ga) 3.85 3.24 3.35 3.12 3.51 0.09", "O 111 (In3Ga) 3.89 -3.19 -3.37 -3.26 -3.44 0.45", "In 8 (7 O) 3.96 160 146 145 155 0.95", "In 15 (6 O) 4.00 165 144 142 152 0.89"]}, "run_times": ["r²SCAN ground state, with core levels and field gradients, in VASP, 2 runs (168 to 169 atoms): 607 to 664 s each on 16 vCPUs (AMD EPYC, Intel Xeon).", "LAK ground state, with core levels and field gradients, in VASP (169 atoms): 887 s on 16 vCPUs (AMD EPYC).", "HSE06 ground state, with core levels and field gradients, in VASP (169 atoms): 3,092 s on 16 vCPUs (Intel Xeon)."]}